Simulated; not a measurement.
{"formula": "MgSn2Sb2", "space_group": "Cmc2_1", "property": "relaxed structure and formation energy", "method": {"name": "r²SCAN+rVV10", "program": "dft", "known_error": "On compounds with a large volume per atom in our tests, it missed measured formation enthalpies by 0.06 eV per atom and volumes by 1.7% on average. Its competing phases and elements may have used one too. Put on one zero, their energies agreed within 0.13 meV per atom in nine of ten, but about one magnetic run in fifty ended in another state."}, "notes": ["A learned potential took the relaxation's first steps, and DFT finished it. No distortion of lower symmetry was looked for, except any that an order of spins or orbitals brings, so the crystal may be unstable against one.", "The values with spin–orbit coupling rest on a further run, with no atom moved. All the others leave it out.", "The hull is built from a list of measured and predicted phases of these elements, in the same method. Most of those were relaxed by a learned potential and then loosely by DFT, which in a few left the potential's cell as it was.", "The states at the Fermi level are averaged over about 0.1 eV.", "A label such as Sn1 counts that element's sites, in the structure's order.", "The formation energy is relative to hcp Mg, grey Sn and rhombohedral Sb.", "Our list of phases has no other structure of this formula, so none was compared."], "structure": {"cell": {"a": 4.639, "b": 17.506, "c": 7.01}, "sites": [["Mg", "4a", 0, 0.0947, 0], ["Sn", "4a", 0, 0.3078, 0.1719], ["Sn", "4a", 0, 0.4712, 0.803], ["Sb", "4a", 0, 0.0714, 0.5908], ["Sb", "4a", 0, 0.3151, 0.6052]], "relaxed_in": "r²SCAN+rVV10", "before_relaxation": {"source": "a calculated one from the Open Quantum Materials Database", "space_group": "Cmc2_1", "cell": {"a": 4.706, "b": 17.589, "c": 7.06}, "sites": [["Mg", "4a", 0, 0.0948, 0], ["Sn", "4a", 0, 0.3075, 0.1654], ["Sn", "4a", 0, 0.4729, 0.8002], ["Sb", "4a", 0, 0.0721, 0.5883], ["Sb", "4a", 0, 0.3149, 0.6015]]}}, "values": {"formation_energy_eV_per_atom": -0.032, "energy_above_hull_meV_per_atom": 140, "cohesive_energy_eV_per_atom": 2.9, "band_gap_eV": 0.0, "states_at_fermi_level_per_eV_per_atom": 0.21, "unenhanced_sommerfeld_coefficient_mJ_per_K2_per_mol_of_atoms": 0.49, "density_g_per_cm3": 5.89, "volume_Å3_per_atom": 28.47, "magnetic_order": "none", "formation_energy_with_spin_orbit_eV_per_atom": -0.028, "band_gap_with_spin_orbit_eV": 0.0, "states_at_fermi_level_with_spin_orbit_per_eV_per_atom": 0.22, "dimensions_of_bonding": 3, "is_polar": true, "nearest_neighbours_Å": {"Mg–Sb": 2.9, "Sn–Sb": 3.04}, "neighbours": {"Mg": "4 Sb (3 at 2.90 and 1 at 2.98 Å) and 6 Sn (2 at 3.35, 2 at 3.46 and 2 at 3.69 Å) [1 more Sn at 3.92 Å]", "Sn1": "5 Sb (1 at 3.04, 2 at 3.19 and 2 at 3.20 Å) and 2 Mg at 3.69 Å [1 more Mg at 3.92 Å]", "Sn2": "5 Sb (1 at 3.06, 2 at 3.16 and 2 at 3.27 Å), 4 Mg (2 at 3.35 and 2 at 3.46 Å) and 2 Sn at 3.65 Å", "Sb1": "2 Mg at 2.90 and 2.98 Å and 6 Sn (2 at 3.16, 2 at 3.19 and 2 at 3.27 Å)", "Sb2": "2 Mg at 2.90 Å and 4 Sn (1 at 3.04, 1 at 3.06 and 2 at 3.20 Å)"}, "lowest_mixture_of_other_formulas": [{"formula": "SnSb", "space_group": "C2/m", "share_of_atoms": 0.533, "formation_energy_eV_per_atom": -0.014, "structure_is_by_analogy": true}, {"formula": "Mg3Sb2", "space_group": "Ia-3", "share_of_atoms": 0.333, "formation_energy_eV_per_atom": -0.492, "structure_is_from": "the Materials Project"}, {"formula": "Sn", "share_of_atoms": 0.133}], "energy_above_that_mixture_meV_per_atom": 140}, "notes_on_the_results": {"notes": ["The Mg₃Sb₂ in the mixture lies 7 meV per atom below its usual form, which is in space group P-3m1 (COD 1539534).", "No moments survive from a start with parallel spins.", "Its electrons could fill whole bands, but these overlap the next by at least 0.71 eV."]}, "run_times": {"relaxation_and_ground_state": ["The learned potential PET-MAD, first guess at the structure, which DFT may not use (10 atoms): 11 s on 4 vCPUs (Intel Xeon).", "r²SCAN+rVV10 single point, 2 runs (10 atoms): 21 s (144 k-points, light settings) and 24 s (36 k-points, spin-polarised) on 4 vCPUs (AMD EPYC).", "r²SCAN+rVV10 single point, 2 runs (10 atoms): 13 s (144 k-points, spin-polarised, light settings) and 19 s (360 k-points) on 16 vCPUs (AMD EPYC).", "r²SCAN+rVV10 relaxation (10 atoms, 160 k-points, 7 steps): 21 s on 16 vCPUs (AMD EPYC).", "r²SCAN+rVV10 single point with band energies (10 atoms, 162 k-points, bands at 152 k-points): 26 s on 16 vCPUs (AMD EPYC).", "r²SCAN+rVV10 single point with density of states (10 atoms, 80 k-points, 640-point k-mesh for the density of states): 19 s on 16 vCPUs (AMD EPYC).", "r²SCAN+rVV10+SOC single point with density of states (10 atoms, 80 k-points, 640-point k-mesh for the density of states): 57 s on 16 vCPUs (AMD EPYC).", "Together these used 45 vCPU-minutes."]}}